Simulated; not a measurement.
{"formula": "Tl2ZnBr4", "space_group": "P2_1/m", "property": "electric field gradients and quadrupole couplings", "method": {"name": "r²SCAN+rVV10", "program": "dft", "known_error": "In our tests on 74 crystals, 83 quadrupole couplings of various elements lay typically 10% from the measured ones, and within 25% four times in five, though small ones can be far off."}, "notes": ["The gradients are for atoms at rest. Vzz is the tensor's principal value of largest size. A coupling is the size of eQVzz/h, for the isotope's tabulated quadrupole moment Q (Stone, IAEA, INDC(NDS)-0833, 2021). A site's number counts its element's sites in the structure's order.", "Spin–orbit coupling is left out, which can move the gradients at and beside Tl. In our tests it moved some heavy elements' by next to nothing, and Bi's in Bi₂Se₃ by over half.", "We haven't compared a gradient at Tl1 and Tl2 with measurement, so the known error doesn't cover it.", "The remaining notes are on the crystal's structure and ground state.", "Without spin–orbit coupling, the gap in r²SCAN+rVV10 of a halide of Tl or Pb is typically about 10% too narrow.", "With spin–orbit coupling a gap in r²SCAN+rVV10 is usually too narrow, so it needn't be nearer the real one than the gap without."], "values": {"sites": {"Tl1": {"Vzz_1e21_V_per_m2": -8.03, "asymmetry": 0.74}, "Tl2": {"Vzz_1e21_V_per_m2": -3.39, "asymmetry": 0.01}, "Zn": {"Vzz_1e21_V_per_m2": -0.73, "asymmetry": 0.35, "isotope": "67Zn", "quadrupole_coupling_size_MHz": 2.15, "highest_NQR_line_MHz": 0.631}, "Br1": {"Vzz_1e21_V_per_m2": 22.7, "asymmetry": 0.04, "Vzz_axis": "towards a neighbouring Zn", "isotope": "79Br", "quadrupole_coupling_size_MHz": 170, "highest_NQR_line_MHz": 84.8}, "Br2": {"Vzz_1e21_V_per_m2": 20.7, "asymmetry": 0.22, "Vzz_axis": "towards a neighbouring Zn", "isotope": "79Br", "quadrupole_coupling_size_MHz": 155, "highest_NQR_line_MHz": 77.9}, "Br3": {"Vzz_1e21_V_per_m2": 14.7, "asymmetry": 0.12, "Vzz_axis": "towards a neighbouring Zn", "isotope": "79Br", "quadrupole_coupling_size_MHz": 110, "highest_NQR_line_MHz": 55.1}}}, "structure": {"cell": {"a": 6.902, "b": 7.271, "c": 9.389, "beta": 109.89}, "sites": [["Tl", "2e", 0.1953, 0.25, 0.0359], ["Tl", "2e", 0.2916, 0.25, 0.5858], ["Zn", "2e", 0.799, 0.25, 0.2169], ["Br", "2e", 0.5706, 0.25, 0.3583], ["Br", "2e", 0.6269, 0.25, 0.9463], ["Br", "4f", -0.0295, 0.0082, 0.7146]], "relaxed_in": "r²SCAN+rVV10", "starting_structure": "a calculated one from the Open Quantum Materials Database"}, "ground_state": {"method": "r²SCAN+rVV10", "program": "dft", "energy_above_hull_meV_per_atom": 0, "magnetic_order": "none"}, "notes_on_the_results": {"notes": ["By Löwdin's projections, Br1's p orbital along the axis of Vzz holds 1.74 electrons, and the two across it 1.88 each on average; Br2's p orbital along the axis of Vzz holds 1.75 electrons, and the two across it 1.87 each on average; Br3's p orbital along the axis of Vzz holds 1.79 electrons, and the two across it 1.83 each on average. These counts move charge from anions to cations, so they compare only between sites with like neighbours, and to about 0.03 electron. In our tests an imbalance of under 0.2 electron followed the gradient poorly."]}, "run_times": {"this_property": ["r²SCAN+rVV10 single point with electric field gradients (14 atoms, 90 k-points): 11 s on 16 vCPUs (AMD EPYC).", "r²SCAN+rVV10 single point (14 atoms, 90 k-points): 14 s on 16 vCPUs (AMD EPYC).", "Together these used 6.7 vCPU-minutes."]}}